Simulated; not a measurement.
{"formula": "LaInS3", "space_group": "Pnma", "property": "point defect", "of": {"defect": "Mg on La's site"}, "method": {"name": "r²SCAN supercell at one k-point, searched from several starting structures in PBEsol, corrected for its size, and set against HSE06's band edges", "program": "VASP 6.6.1, with our DFT code for the band edges and the permittivity, and pydefect 0.10.1 for the correction", "known_error": "Twenty-four acceptors' levels were 0.26 eV from measured ones on average, and mostly too deep; formation energies were 0.5 eV off for Schottky and Frenkel pairs, nearly all in halides, and a like calculation of neutral oxygen vacancies was 0.8 eV off."}, "notes": ["Charges from +1 to −1 were calculated, in a supercell of 80 atoms whose images lie 11.4 Å apart. There, at one mean-value k-point, away from Γ, VASP relaxed nine defect structures with PBEsol, and then, with r²SCAN, the best at each charge that the defect held. A relaxation stops, often at its first step in the second functional, once it is predicted to gain under 4 meV more in the first or 8 meV in the second, and that gain is counted. One that runs out of steps may have up to 50 meV left. The size correction (after Kumagai and Oba) uses a static permittivity of 24 to 25 by axis.", "This Mg has no valence electron left to give once the defect's charge is −1, so at +1 the further holes are on the host's atoms. Only the nearest neighbours are listed, so longer bonds may be left out.", "The remaining notes are on the crystal's structure and ground state.", "The gap in r²SCAN is typically 20 to 30% too narrow, by our tests."], "caution": "Some of these results are doubtful; see the notes after them.", "values": {"host_band_gap_eV": 1.79, "stable_charges": [1, -1], "transition_levels": [{"charges": "+1/-1", "above_valence_band_eV": 0.83, "below_conduction_band_eV": 0.96}], "formation_energy_with_fermi_level_at_valence_band_top_eV": {"+1": 0.46, "-1": 2.12}, "formation_energy_with_fermi_level_in_mid_gap_eV": 1.22, "growth_for_these_energies": {"favours_the_defect": "most", "chemical_potentials_from_elements_at_0_K_eV": {"Mg": -3.22, "La": -5.99}, "in_equilibrium_with": ["the phases into which the crystal would decompose, in its place", "solid La₃In₅S₁₂ from Alexandria", "solid La₃InS₆ from the Materials Project", "solid LaS₂ from the Materials Project", "solid MgIn₂S₄ from the Materials Project"]}}, "structure": {"cell": {"a": 8.061, "b": 4.034, "c": 13.656}, "sites": [["La", "4c", 0.0942, 0.25, 0.1692], ["In", "4c", 0.3387, 0.25, 0.9414], ["S", "4c", 0.1824, 0.25, 0.783], ["S", "4c", 0.3491, 0.25, 0.5118], ["S", "4c", 0.4756, 0.25, 0.1151]], "relaxed_in": "r²SCAN", "starting_structure": "a calculated one from the Open Quantum Materials Database"}, "ground_state": {"method": "r²SCAN", "program": "our DFT code", "energy_above_hull_meV_per_atom": 20, "magnetic_order": "none"}, "notes_on_the_results": {"notes": ["Aligned by the mean electrostatic potential, HSE06's valence-band top lies 0.33 eV below r²SCAN's, and its conduction-band bottom 0.12 eV above r²SCAN's, whose gap is 1.34 eV with the supercell's settings. Unless it is said below, a deep level stays put while those edges move, so its depth changes by that edge's shift.", "The level (+1/−1) takes more than one electron at once (negative U), and there the charge 0 lies 0.54 eV higher with its hole self-trapped (and its self-interaction taken out).", "At a charge of −1, it has 5 S at 2.44 to 2.78 Å, where La had 9 S at 2.98 to 3.17 Å (of which 4 S are now 3.58 to 4.14 Å away), and lies 1.1 Å off the site. At a charge of +1, it has 5 S at 2.49 to 2.76 Å, where La had 9 S at 2.98 to 3.17 Å (of which 4 S are now 3.58 to 3.92 Å away), and lies 0.9 Å off the site, and one S atom has moved 1.2 Å towards the defect's site, and two S have formed a bond of 2.06 Å.", "These energies put the crystal 20 meV per atom above its competing phases of other formulas, which is within the functional's error, so it is taken as level with them, which narrows the chemical potentials' range or fixes them.", "Much of the conduction-band bottom lies on La, whose 4f levels r²SCAN misplaces, so the defect's levels are less sure than usual. Not every starting structure settled in the search for a distortion that traps a hole at a charge of −1, so a lower state at a charge of 0 may have been missed.", "These further numbers aren't settled. The distortion that traps the hole costs 0.63 eV, so that its light would peak at 0.87 eV.", "With the Fermi level at the valence-band top, the formation energy is 1.82 eV at a charge of 0. By these runs that charge is never stable."]}, "run_times": {"this_property": ["Our DFT code, r²SCAN single point (20 atoms, 24 k-points): 8 s on 4 vCPUs (AMD EPYC 9R45).", "Our DFT code, HSE06 single point with band energies (20 atoms, 32 k-points, bands at 2 k-points): 3.7 min on 32 vCPUs (Intel Xeon).", "Our DFT code, r²SCAN single point with band energies (20 atoms, 48 k-points, bands at 4 k-points): 32 s on 4 vCPUs (Intel Xeon Platinum 8488C).", "Our DFT code, r²SCAN DFPT Γ-point phonons, permittivity and Born charges with their ground state (20 atoms, 36 k-points, further k-points of its own for the field's response): 98 s on 16 vCPUs (AMD EPYC).", "pydefect, finite-size charge corrections, 16 runs: 2 to 7 s each on 4 vCPUs, summing to 54 s.", "Its runs, timed or not, include those on the perfect crystal, and any on an element, but not those behind its hull of competing phases."]}}